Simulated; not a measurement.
{"formula": "LuCrB4", "space_group": "Pbam", "property": "band gap", "method": {"name": "HSE06, without phonons or spin–orbit coupling", "program": "dft", "known_error": "In our tests HSE06 closed several narrow gaps, of up to 0.3 eV, and an optical one of 0.75 eV. A zero can also be false where the real crystal has a lower symmetry."}, "notes": ["The remaining notes are on the crystal's structure and ground state.", "r²SCAN can give a metal moments that are too large, or that the real one lacks, and can choose the wrong order."], "values": {"band_gap_eV": 0.0}, "structure": {"cell": {"a": 5.874, "b": 11.35, "c": 3.386}, "sites": [["Lu", "4g", 0.1249, 0.1511, 0], ["Cr", "4g", 0.1273, 0.417, 0], ["B", "4h", 0.0242, 0.6926, 0.5], ["B", "4h", 0.1143, 0.5474, 0.5], ["B", "4h", 0.1355, 0.968, 0.5], ["B", "4h", 0.2149, 0.8147, 0.5]], "relaxed_in": "r²SCAN", "starting_structure": "a calculated one from the Materials Project"}, "ground_state": {"method": "r²SCAN", "program": "dft", "energy_above_hull_meV_per_atom": 0, "band_gap_eV": 0.0, "magnetic_order": "antiferromagnetic"}, "notes_on_the_results": {"notes": ["The valence and conduction bands overlap, by at least 0.27 eV."]}, "run_times": {"this_property": ["HSE06 single point with band energies (24 atoms, 64 k-points, bands at 5 k-points, spin-polarised): 12 min on 16 vCPUs (AMD EPYC).", "HSE06 single point (24 atoms, 64 k-points, spin-polarised): 4.8 min on 16 vCPUs (AMD EPYC).", "Together these used 4.4 vCPU-hours."]}}